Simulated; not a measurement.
{"formula": "InGa2N3", "space_group": "Cc", "property": "refractive index and optical absorption", "method": {"name": "r²SCAN by independent particles, moved to HSE06's gap, without excitons, local fields, phonons or spin–orbit coupling", "program": "dft", "known_error": "In our tests on 54 crystals with direct gaps over 1.2 eV, it missed the refractive index measured below the gap by 3% on average, while Abbe numbers were about a quarter too high, and absorption near the edge was often only half the measured."}, "notes": ["The onsets share the error of HSE06's gap. In our tests on 150 semiconductors to which it gave 1 to 4 eV, HSE06 missed the measured gap by 0.3 eV on average, and was up to about 1 eV too narrow in ionic ones.", "The remaining notes are on the crystal's structure and ground state.", "The gap in r²SCAN is typically 20 to 30% too narrow, by our tests."], "structure": {"cell": {"a": 5.701, "b": 9.916, "c": 5.679, "beta": 109.04}, "sites": [["In", "4a", 0, 0.0869, 0], ["Ga", "4a", 0.0009, 0.4173, 0.9982], ["Ga", "4a", 0.4985, 0.2455, 0.9978], ["N", "4a", 0.359, 0.4033, 0.1035], ["N", "4a", 0.3635, 0.2354, 0.6303], ["N", "4a", 0.3991, 0.0815, 0.1325]], "relaxed_in": "r²SCAN", "starting_structure": "a calculated one from the Alexandria database"}, "values": {"refractive_index_at_long_wavelengths": 2.38, "electronic_permittivity": 5.68, "refractive_index_at_589_nm": 2.65, "refractive_index_at_589_nm_by_polarisation": {"along c": 2.63, "along b": 2.66, "perpendicular to the bc plane": 2.66}, "birefringence_at_long_wavelengths": 0.017, "birefringence_at_589_nm": 0.031, "abbe_number": null, "onset_of_direct_absorption_at_1_per_μm_eV": 1.95, "onset_above_band_gap_eV": 0.03, "onset_of_direct_absorption_at_10_per_μm_eV": 3.01, "direct_absorption_at_589_nm_per_μm": 3.9, "efficiency_of_an_ideal_solar_cell_0.5_μm_thick_by_direct_absorption_percent": 23.5}, "measured": ["Measured on InGa2N3 (alloy, P63mc): electronic permittivity 5.48 (film, NIR-UV spectroscopic ellipsometry)."], "ground_state": {"method": "r²SCAN", "program": "dft", "energy_above_hull_meV_per_atom": 37, "magnetic_order": "none"}, "notes_on_the_results": {"notes": ["Every transition is moved up by 0.76 eV, which makes the least direct gap 1.92 eV, as in HSE06. That is also its band gap.", "The transition across r²SCAN's least direct gap, at Γ, is allowed: its Kane energy 2|p|²/m is 6.27 eV, as a mean over polarisations. That is summed over the 2 transitions within about 0.03 eV of the lowest. Another strong transition lies only 0.04 eV higher, and isn't counted.", "The polarisations' onsets lie close together: their spread, from where one reaches 1 per μm to where all do, is 0.04 eV.", "Up to 9 eV, the mean ε₂, smoothed, has a peak of 6.4 at 8.2 eV.", "Light of 589 nm lies above the direct gap, so the index there is the real part of a complex one, which we haven't tested and which can change fast with the wavelength. The mean index doesn't rise from 656 nm to 486, where it is 2.62 and 2.56, so it has no Abbe number.", "Sunlight (AM1.5G) offers 16.6 mA/cm² above the band gap of 1.92 eV, of which a film 500 nm thick on a mirror, with no reflection at its front, absorbs 15.8. With only the radiative loss of a perfect absorber with that gap, a film's efficiency would be 23.5%.", "The remaining notes are on the crystal's structure and ground state.", "Another structure of this formula, one from the Materials Project in space group Cmc2_1, lies 25 meV per atom below the crystal."]}, "run_times": {"this_property": ["HSE06 single point with band energies (12 atoms, 5×5×5 k-mesh, bands at 2 k-points): 44 s on 16 vCPUs (AMD EPYC).", "r²SCAN single point with independent-particle optics, 2 runs (12 atoms, 5×5×5 k-mesh): 24 s (1 k-point for the optics, 16 empty bands) and 14 min (35 empty bands) on 4 vCPUs (AMD EPYC).", "Together these used 71 vCPU-minutes."]}}